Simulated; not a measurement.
{"formula": "Tb(OH)2Cl", "space_group": "P2_1/m", "property": "orbital make-up of the electronic states", "method": {"name": "r²SCAN, with Löwdin's projections of the states", "program": "our DFT code", "known_error": "In our tests on 61 crystals, our DFT code and VASP agreed within 0.05 eV on a centre and 1 point on a share nine times in ten, but another choice of orbitals often changes a share by 10 to 60% of itself, and typically moves a centre by 0.1 eV, or by 0.3 for an early metal's d and 0.7 for a metal's p."}, "notes": ["Our DFT code projects the states on free atoms' orbitals, made orthogonal by Löwdin's method, and our own script averages over energy, so counts and shares are approximate.", "A shell's centre is the mean energy of the middle 80% of its filled states, over all its element's atoms, and its marks are the means around their 10% and 90% points. Its count includes its share of the bonds, so a formally empty shell has one too.", "What a shell has below the lowest energy that is counted, as in the 2s bands of N, O and F, is left out, so its count can be short.", "Energies are from the valence-band top, and states are counted down to −12 eV. A shell may have gaps between its marks, so its centre is a mean and needn't be a level. Weight in a distant band can pull a mark far out, and the centre too.", "The shares of the highest filled and the lowest empty state are means over any states that are degenerate with them. Those within 0.3 eV can differ, since a flatter band nearby can outweigh that state.", "The rest of the states lies in shells that aren't named, such as most elements' outer s, or in no orbital, as between the atoms. Most metals' empty p shells aren't projected on, so their neighbours' counts and shares take in part of that weight.", "The d shell of Tb is wide enough to take in part of the neighbours' states, so its weight in the filled states can be too high.", "The remaining notes are on the crystal's structure and ground state.", "Tb is calculated as trivalent, with its 4f electrons held in the core, so their moment and levels are left out. Its PAW file is pslibrary's, regenerated with an added f projector that was set by agreement with VASP.", "Tb's filled 4f level can really lie above the anions' bands, and narrow the gap greatly.", "The gap in r²SCAN is usually too narrow, unless a real 4f level lies inside it."], "structure": {"cell": {"a": 6.183, "b": 3.656, "c": 6.654, "beta": 108.07}, "sites": [["Tb", "2e", 0.2094, 0.25, 0.383], ["O", "2e", 0.0538, 0.25, 0.6611], ["O", "2e", 0.603, 0.25, 0.4117], ["H", "2e", 0.156, 0.25, 0.8045], ["H", "2e", 0.6209, 0.25, 0.2724], ["Cl", "2e", 0.7365, 0.25, 0.9309]], "relaxed_in": "r²SCAN", "starting_structure": "a measured one from the Crystallography Open Database"}, "values": {"filled_shells": {"Tb 5d": {"electrons_per_atom": 1.2, "centre_eV": -2.75, "lower_mark_eV": -5.6, "upper_mark_eV": -1.2}, "O 2p": {"electrons_per_atom": 4.9, "centre_eV": -2.73, "lower_mark_eV": -5.6, "upper_mark_eV": -0.8}, "H 1s": {"electrons_per_atom": 0.3, "centre_eV": -5.44, "lower_mark_eV": -6.0, "upper_mark_eV": -3.9}, "Cl 3p": {"electrons_per_atom": 5.5, "centre_eV": -1.39, "lower_mark_eV": -2.7, "upper_mark_eV": -0.4}}, "shares_within_0.3_eV_of_the_valence_band_top_percent": {"Cl 3p": 70, "O 2p": 29, "the rest": 1}, "shares_within_0.3_eV_of_the_conduction_band_bottom_percent": {"Tb 5d": 79, "H 1s": 3, "O 2p": 3, "Cl 3p": 1, "the rest": 14}, "shares_of_the_highest_filled_state_percent": {"Cl 3p": 69, "O 2p": 30, "the rest": 1}, "shares_of_the_lowest_empty_state_percent": {"Tb 5d": 78, "H 1s": 4, "O 2p": 2, "the rest": 16}}, "ground_state": {"method": "r²SCAN", "program": "our DFT code", "energy_above_hull_meV_per_atom": 0, "magnetic_order_without_4f_moments": "none"}, "run_times": {"this_property": ["Our DFT code, r²SCAN single point with density of states (12 atoms, 140 k-points, 1,350-point k-mesh for the density of states): 16 s on 16 vCPUs (AMD EPYC)."]}}